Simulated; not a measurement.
{"series": "Core levels after adsorption of the hydrides of C, N, O and F on amorphous SiO₂ with 4.1 OH per nm²", "what_changes": "the element", "about": "These values are gathered from the members' own records, and the series may have further members that aren't given here. A pair of members is compared in the methods that have both. The methods disagree on it if two put it in opposite orders, each by more than any stated margin, and it's otherwise too close to tell if one is within that margin. Signs are counted likewise. A percentage is null where the mean size is within the margin. Agreement between methods doesn't show that they're right.", "quantities": [{"quantity": "shift of the named atom's line from the free molecule's, in eV", "methods_and_checks": ["Plane-wave PAW DFT in VASP 6.6.1, as the difference of total energies with and without a core hole, corrected on a surface for the hole's periodic images. Each functional takes the same structure, which r²SCAN+rVV10 in our DFT code relaxed, mostly from a learned potential's proposal. Each element's binding energies are tied to one measured line, so the functionals' agreement on their size shows little, and it's their changes between members that test them. The runs have a frozen core, and on our test molecules r²SCAN's 2p shifts of Al, Si, P and S were on average 6 to 7% larger than all-electron PySCF's, by up to 0.6 eV, and some metals' were off by as large a share or more. A small shift whose initial- and final-state parts nearly cancel can be off by a larger one. A member with unlike atoms of an element gives the sort that its note names. Unless the quantity names an element, that atom can be of another element from one member to the next, as the one that binds comes first. Outside metals each face has its own zero, its vacuum level, so a change of binding energy between faces includes that of their potentials, and spectra wouldn't show it as it stands. Members can differ in their site and coverage, and their own records have the known errors."], "members": [{"member": "NH3", "note": "1s of N in NH3 (which has no bond to the surface), bonded to 3 H; counted from free NH3's N bonded to 3 H; its sort is unchecked against measurements", "r²SCAN": 0.14, "HSE06": 0.15, "PBEsol": 0.07}, {"member": "H2O", "note": "1s of O in H2O (which has no bond to the surface), bonded to 2 H; counted from free H2O's O bonded to 2 H; its sort is unchecked against measurements", "r²SCAN": -0.72, "HSE06": -0.73, "PBEsol": -0.81}, {"member": "HF", "note": "1s of F in HF (which has no bond to the surface), bonded to H; counted from free HF's F bonded to H; its sort is unchecked against measurements", "r²SCAN": -1.66, "HSE06": -1.69, "PBEsol": -1.74}], "agreement": {"margin": 0.1, "all methods": {"on_each_member's_sign": {"agree": 2, "disagree": 0, "too_close_to_tell": 1}, "on_each_pair's_order": {"agree": 3, "disagree": 0}}, "HSE06 against r²SCAN": {"on_each_member's_sign": {"agree": 3, "disagree": 0}, "on_each_pair's_order": {"agree": 3, "disagree": 0}, "mean_difference": -0.01, "mean_absolute_difference_as_percent_of_the_mean_size": 2.0, "mean_absolute_difference_in_changes_between_members_as_percent_of_their_mean_size": 2.2}, "PBEsol against r²SCAN": {"on_each_member's_sign": {"agree": 2, "disagree": 0, "too_close_to_tell": 1}, "on_each_pair's_order": {"agree": 3, "disagree": 0}, "mean_difference": -0.08, "mean_absolute_difference_as_percent_of_the_mean_size": 9.5, "mean_absolute_difference_in_changes_between_members_as_percent_of_their_mean_size": 1.1}}}]}